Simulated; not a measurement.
{"formula": "Tl2P2S6", "space_group": "Immm", "property": "dielectric response", "method": {"name": "r²SCAN perturbation theory, at 0 K", "program": "dft", "known_error": "In our tests against measurements, in r²SCAN, electronic permittivities of main-group and closed-shell compounds were typically 4% too high (65 crystals), and static ones under 20 were 4% off (85, mostly measured at room temperature)."}, "notes": ["The indices and the reflectance, at normal incidence, hold well below the gap and above the vibrations, and the polarisability is by Clausius and Mossotti's relation. A single permittivity is a mean over directions, and the single index and the reflectance follow from the mean electronic permittivity. The principal indices are listed lowest first, and the birefringence is their spread.", "Tensors have x along a and y in the plane of a and b, and a Born tensor is that of the atom at its site's listed position, with a row for each direction of the field. An element's sites are numbered in the structure's order.", "The listed frequencies are harmonic, at Γ and transverse, with each degenerate set given once. Stability away from Γ wasn't calculated.", "The values leave out spin–orbit coupling.", "The remaining notes are on the crystal's structure and ground state.", "The gap in r²SCAN is typically 20 to 30% too narrow, by our tests."], "values": {"static_permittivity": 19.6, "electronic_permittivity": 5.35, "ionic_permittivity": 14.2, "refractive_index": 2.31, "principal_refractive_indices": [2.184, 2.318, 2.43], "birefringence": 0.246, "reflectance_below_the_gap": 0.157, "electronic_polarisability_Å3_per_formula_unit": 36.2, "static_permittivity_tensor": [[23.4, 0, 0], [0, 15.4, 0], [0, 0, 19.9]], "electronic_permittivity_tensor": [[5.37, 0, 0], [0, 4.77, 0], [0, 0, 5.9]], "born_charges_e": [{"site": "Tl", "mean": 2.0, "tensor": [[1.94, 0, 0], [0, 1.89, 0], [0, 0, 2.16]]}, {"site": "P", "mean": 2.52, "tensor": [[2.73, 0, 0], [0, 0.74, 0], [0, 0, 4.08]]}, {"site": "S1", "mean": -1.23, "tensor": [[-0.63, 0, 0], [0, -0.79, 0], [0, 0, -2.26]]}, {"site": "S2", "mean": -1.64, "tensor": [[-2.02, 0, 0.21], [0, -0.92, 0], [0.53, 0, -1.99]]}], "infrared_active_frequencies_cm-1": [35, 41, 47, 69, 187, 225, 248, 387, 526, 532, 644], "permittivity_that_each_adds": [5.79, 3.47, 4.03, 0.04, 0.05, 0.17, 0.02, 0.17, 0.02, 0.29, 0.14], "other_optical_frequencies_cm-1": [20, 27, 39, 44, 68, 89, 111, 157, 168, 196, 246, 307, 343, 415, 600, 648], "highest_polar_longitudinal_frequency_cm-1": 669}, "structure": {"cell": {"a": 6.982, "b": 8.075, "c": 9.08}, "sites": [["Tl", "4g", 0, 0.2592, 0], ["P", "4i", 0, 0, 0.3374], ["S", "4h", 0, 0.1927, 0.5], ["S", "8m", 0.2406, 0, 0.2227]], "relaxed_in": "r²SCAN", "starting_structure": "a measured one from the Crystallography Open Database"}, "ground_state": {"method": "r²SCAN", "program": "dft", "energy_above_hull_meV_per_atom": 0, "magnetic_order": "none"}, "notes_on_the_results": {"notes": ["Of the 14.2 that the ions add to the mean permittivity, 5.79 comes from the vibration at 35 cm⁻¹ (kinetic energy 53% S, 33% Tl and 14% P), 4.03 from that at 47 cm⁻¹ (48% S, 38% Tl and 14% P) and 3.47 from that at 41 cm⁻¹ (47% S, 38% Tl and 15% P). The polar vibrations' mean frequency, weighted by what each adds and taken over inverse squares, is 41 cm⁻¹.", "The lowest optical vibration's kinetic energy is 99% Tl, and the highest one's 63% P and 37% S.", "The structure's symmetry forbids piezoelectricity."]}, "run_times": {"this_property": ["r²SCAN DFPT Γ-point phonons, permittivity and Born charges with their ground state (10 atoms, 72 k-points, 180-point k-mesh for the density and further k-points of its own for the field's response): 33 s on 16 vCPUs (AMD EPYC).", "r²SCAN DFPT Γ-point phonons with their ground state (10 atoms, 6×6×6 k-mesh): 37 s on 16 vCPUs (AMD EPYC).", "Together these used 19 vCPU-minutes."]}}